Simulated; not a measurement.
{"formula": "V4W3Cr2", "space_group": "C2/m", "property": "relaxed structure and formation energy", "method": {"name": "r²SCAN", "program": "dft", "known_error": "On alloys and other crystals with few anions or none in our tests, it missed measured formation enthalpies by 0.05 eV per atom and volumes by 1.5% on average. Its competing phases and elements may have used any of our builds. Put on one zero, their energies agreed within 0.13 meV per atom in nine of ten, but about one magnetic run in fifty ended in another state."}, "notes": ["A learned potential took the relaxation's first steps, and DFT finished it. No distortion of lower symmetry was looked for, except any that an order of spins or orbitals brings, so the crystal may be unstable against one.", "The values with spin–orbit coupling rest on a further run, with no atom moved. All the others leave it out.", "The hull is built from a list of measured and predicted phases of these elements, in the same method. Most of those were relaxed by a learned potential and then loosely by DFT, which in a few left the potential's cell as it was.", "In our tests the cohesive energies of 22 transition metals missed by 0.4 eV per atom on average, and a compound carries its elements' errors in proportion.", "The states at the Fermi level are averaged over about 0.1 eV.", "A label such as V1 counts that element's sites, in the structure's order.", "The formation energy is relative to bcc V, bcc W and antiferromagnetic bcc Cr.", "Our list of phases has no other structure of this formula, so none was compared.", "r²SCAN puts the magnetic metals Cr, Fe and Co too low in energy beside many of their compounds, so one that has been made can seem unstable, most of all where that element is among its competing phases. In our tests, the formation energies of CoSb, Co₂P, Zr₂Co, HfCo₂, FeGe, FeSi and Cr₃Si lay about 0.1 to 0.2 eV per atom above measured ones, but those of Pt's alloys with Cr or Fe (CrPt₃, FePt, FePt₃ and Fe₃Pt) lay about as far below."], "structure": {"cell": {"a": 9.041, "b": 4.242, "c": 6.562, "beta": 102.31}, "sites": [["V", "4i", 0.1156, 0, 0.6635], ["V", "4i", 0.3311, 0, 0.0059], ["W", "2a", 0, 0, 0], ["W", "4i", 0.439, 0, 0.6643], ["Cr", "4i", 0.2229, 0, 0.3333]], "relaxed_in": "r²SCAN", "before_relaxation": {"source": "a calculated one from the Alexandria database", "space_group": "C2/m", "cell": {"a": 9.089, "b": 4.268, "c": 6.608, "beta": 102.51}, "sites": [["V", "4i", 0.115, 0, 0.664], ["V", "4i", 0.3309, 0, 0.0047], ["W", "2a", 0, 0, 0], ["W", "4i", 0.4398, 0, 0.6646], ["Cr", "4i", 0.2231, 0, 0.3333]]}}, "values": {"formation_energy_eV_per_atom": -0.004, "energy_above_hull_meV_per_atom": 53, "cohesive_energy_eV_per_atom": 5.51, "band_gap_eV": 0.0, "states_at_fermi_level_per_eV_per_atom": 0.73, "unenhanced_sommerfeld_coefficient_mJ_per_K2_per_mol_of_atoms": 1.72, "density_g_per_cm3": 11.61, "volume_Å3_per_atom": 13.66, "magnetic_order": "none", "formation_energy_with_spin_orbit_eV_per_atom": 0.004, "band_gap_with_spin_orbit_eV": 0.0, "states_at_fermi_level_with_spin_orbit_per_eV_per_atom": 0.73, "dimensions_of_bonding": 3, "is_polar": false, "nearest_neighbours_Å": {"V–Cr": 2.54, "W–Cr": 2.58, "V–W": 2.62}, "neighbours": {"V1": "4 Cr (1 at 2.56, 2 at 2.57 and 1 at 3.07 Å), 6 W at 2.64 to 2.99 Å and 4 V (1 at 2.64, 1 at 2.66 and 2 at 3.00 Å)", "V2": "3 Cr (1 at 2.54 and 2 at 3.04 Å), 6 V (3 at 2.57 to 2.64 and 3 at 3.00 to 3.07 Å) and 5 W (4 at 2.62 to 2.66 and 1 at 2.99 Å)", "W1": "8 V (4 at 2.62, 2 at 2.64 and 2 at 2.99 Å), 2 Cr at 2.64 Å and 4 W at 3.02 Å", "W2": "4 Cr (2 at 2.58, 1 at 2.59 and 1 at 3.05 Å), 3 W (1 at 2.62 and 2 at 3.02 Å) and 7 V at 2.63 to 2.99 Å", "Cr": "7 V (4 at 2.54 to 2.57 and 3 at 3.04 to 3.07 Å), 5 W (4 at 2.58 to 2.64 and 1 at 3.05 Å) and 2 Cr at 3.01 Å"}, "lowest_mixture_of_other_formulas": [{"formula": "VW", "space_group": "Imma", "share_of_atoms": 0.444, "formation_energy_eV_per_atom": -0.083, "structure_is_from": "OQMD"}, {"formula": "V2W", "space_group": "P-3m1", "share_of_atoms": 0.333, "formation_energy_eV_per_atom": -0.06, "structure_is_from": "Alexandria"}, {"formula": "Cr", "share_of_atoms": 0.222}], "energy_above_that_mixture_meV_per_atom": 53}, "notes_on_the_results": {"notes": ["No lower state came from starting with parallel or opposed spins."]}, "run_times": {"relaxation_and_ground_state": ["The learned potential PET-OMat, first guess at the structure, which DFT may not use (9 atoms): 6 s on 4 vCPUs (Intel Xeon).", "r²SCAN single point, 3 runs (9 atoms): from 6 s (72 k-points, spin-polarised) to 17 s (400 k-points, light settings) on 4 vCPUs (AMD EPYC), summing to 39 s.", "r²SCAN single point, 22 runs: from 10 s (9 atoms, 400 k-points, spin-polarised, light settings) to 39 s (18 atoms, 200 k-points, spin-polarised, light settings) on 16 vCPUs (AMD EPYC), summing to 8.6 min.", "r²SCAN relaxation, 10 runs: from 8 s (9 atoms, 300 k-points, 7 steps) to 1.7 min (18 atoms, 144 k-points, spin-polarised, 10 steps) on 16 vCPUs (AMD EPYC), summing to 9.5 min.", "r²SCAN single point, 5 runs (spin-polarised, light settings): from 59 s (18 atoms, 180 k-points) to 98 s (9 atoms, 360 k-points) on 16 vCPUs (AMD EPYC), summing to 6.4 min.", "r²SCAN single point with band energies (9 atoms, 400 k-points, bands at 482 k-points): 19 s on 16 vCPUs (AMD EPYC).", "r²SCAN single point with density of states (9 atoms, 192 k-points, 1,536-point k-mesh for the density of states): 7 s on 16 vCPUs (AMD EPYC).", "r²SCAN+SOC single point with density of states (9 atoms, 192 k-points, 1,536-point k-mesh for the density of states): 39 s on 16 vCPUs (AMD EPYC).", "Together these used 6.9 vCPU-hours."]}}